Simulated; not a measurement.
{"series": "W(CO)4*, on the clean faces of conductors", "what_changes": "the face", "about": "These values are gathered from the members' own records, and the series may have further members that aren't given here. A pair of members is compared in the methods that have both. The methods disagree on it if two put it in opposite orders, each by more than any stated margin, and it's otherwise too close to tell if one is within that margin. Signs are counted likewise. A percentage is null where the mean size is within the margin. Agreement between methods doesn't show that they're right.", "quantities": [{"quantity": "the energy of W(solid) + 4 CH4(g) + 4 H2O(g) → W(CO)4* + 12 H2(g), in eV", "methods_and_checks": ["Plane-wave PAW DFT. rev-vdW-DF2 made the structures and vibrations, from starts that learned potentials proposed, and r²SCAN+rVV10, optB88-vdW and RPBE are single points on those structures. optB88-vdW is close kin to rev-vdW-DF2, so their agreement shows little, and RPBE has no dispersion, so it binds large fragments too weakly. A star marks what is adsorbed. Each fragment is alone in its cell on a clean face, where a film that grows is crowded and rough. Energies are electronic, with no zero-point energy unless they say so. Against 9 binding energies of H, O and small molecules on Ru, Rh and Ir, derived from measurements, the mean absolute error was 0.33 eV (29% of the mean size) in rev-vdW-DF2, 0.49 (43%) in r²SCAN+rVV10, 0.33 (29%) in optB88-vdW and 0.29 (25%) in RPBE. In rev-vdW-DF2, all of them were too strong. RPBE's error is mostly that of NH₃ and two alkanes, which it binds too weakly or not at all. In rev-vdW-DF2, 7 differences between them of over 0.2 eV (0.61 on average) were 25% off, and 100% had the right sign. So rev-vdW-DF2 missed our pass mark (0.2 eV and 25%, with differences under 50% off and 85% right in sign). Trends between faces are barely tested. No measured case had a halogen, a precursor or a large ligand, or was on Mo or a compound. In all 26 whole reactions that were checked against tabulated enthalpies (of metal halides, carbonyls and RuO₄), all four methods put the way from the gaseous precursor to the film too far uphill, by a mean 1.6 to 1.9 eV a molecule (47% to 57% of the mean size). Their spread doesn't show this error, and how it's shared among the steps is unknown."], "members": [{"member": "W(110)", "note": "It has a ligand that touches its W only by another atom than the usual C, which is 2.70 Å away.", "rev-vdW-DF2": 3.44, "r²SCAN+rVV10": 3.92, "optB88-vdW": 3.3, "RPBE": 5.64}, {"member": "tetragonal WSi₂(112)", "rev-vdW-DF2": 6.12, "r²SCAN+rVV10": 7.08, "optB88-vdW": 5.81, "RPBE": 7.67}], "agreement": {"margin": 0.05, "all methods but RPBE": {"on_each_member's_sign": {"agree": 2, "disagree": 0}, "on_each_pair's_order": {"agree": 1, "disagree": 0}}, "all methods": {"on_each_member's_sign": {"agree": 2, "disagree": 0}, "on_each_pair's_order": {"agree": 1, "disagree": 0}}, "r²SCAN+rVV10 against rev-vdW-DF2": {"on_each_member's_sign": {"agree": 2, "disagree": 0}, "on_each_pair's_order": {"agree": 1, "disagree": 0}, "mean_difference": 0.72, "mean_absolute_difference_as_percent_of_the_mean_size": 15.1, "mean_absolute_difference_in_changes_between_members_as_percent_of_their_mean_size": 17.9}, "optB88-vdW against rev-vdW-DF2": {"on_each_member's_sign": {"agree": 2, "disagree": 0}, "on_each_pair's_order": {"agree": 1, "disagree": 0}, "mean_difference": -0.225, "mean_absolute_difference_as_percent_of_the_mean_size": 4.7, "mean_absolute_difference_in_changes_between_members_as_percent_of_their_mean_size": 6.3}, "RPBE against rev-vdW-DF2": {"on_each_member's_sign": {"agree": 2, "disagree": 0}, "on_each_pair's_order": {"agree": 1, "disagree": 0}, "mean_difference": 1.87, "mean_absolute_difference_as_percent_of_the_mean_size": 39.2, "mean_absolute_difference_in_changes_between_members_as_percent_of_their_mean_size": 24.3}}}]}